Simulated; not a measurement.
{"molecule": "Cr(OH)", "what": "How hydroxochromium ionises, takes up an electron and breaks into ions, in the gas", "formula": "HCrO", "ligands": {"OH": "hydroxo"}, "about": "Each species is calculated as one molecule in vacuum, in its lowest form found. Molecules are chosen to fill series, and some have never been made.", "series": ["The ions of M(OH), in the gas", "The ions of CrX, in the gas", "The ions of CrOₙ(OH), in the gas", "Ions by the loss of OH from M(OH), in the gas", "Ions by the loss of X from CrX, in the gas", "Ions by the loss of OH from CrOₙ(OH), in the gas"], "method": {"program": "PySCF 2.15.1, with density fitting. Our own code converges most of its orbitals, by direct minimisation, moves the atoms, and does some of its sums in a faster order.", "structures": "Relaxed in ωB97X-D3(BJ) and def2-TZVP (def2-SVP on C and H past 12 atoms), with core potentials beyond Kr, and with diffuse s and p functions for an anion. Differences of its forces gave the harmonic vibrations. Hirshfeld's charges and spins rest on spherical, spin-restricted Hartree–Fock atoms in their ground configurations, with fractional fillings.", "search": "A neutral's shapes, conformers and spins were searched with the learned potential OrbMol-v2, and then with DFT. Each ion was relaxed in its likely spins, first in def2-SVP, from the neutral's structure, from forms that the potential proposed and, with up to 8 atoms, from stretched and bent ones. It's the lowest form that any start reached, even if its bonds changed. Other isomers weren't searched for, and may lie lower.", "energies": "Differences of single points on those structures, with all electrons and scalar relativity (X2C), in x2c-TZVPPall with diffuse s, p and d functions (on H, x2c-TZVPall with a diffuse s). Each electronic state is the lowest found in ωB97X-D3(BJ), and the other methods start from it. Open shells are unrestricted, and so is a singlet where that was found to lower it. The main method is ωB97M-V, whose VV10 term is added after convergence, and B2GP-PLYP is a double hybrid. Each species has the spin that is lowest in ωB97M-V, unless all three other functionals put another lower. PBE0, and r²SCAN more so, tend to spread a hole or an extra electron too widely, which makes such ions too stable. An anion counts only if it holds its electron, in ωB97M-V and at its own structure, since the energy of one that doesn't depends on the basis.", "CCSD(T)": "On BHandHLYP's determinant of the same state, in x2c-QZVPPall with diffuse s to f functions (on H, x2c-TZVPPall with diffuse s and p). The empty orbitals are cut to the natural ones with fillings over about 10⁻⁴, and MP2 adds the rest. The valence is correlated, with the outer core of groups 1 to 12 and the filled d shell of groups 13 and 14. It isn't extrapolated to a complete basis.", "shared_terms": "Every method's value includes the same spin–orbit shift, from two-component X2C with Boettger's screening, in a split-valence basis, with 30% exact and 70% non-collinear Slater exchange, whose spin part is scaled where a transition metal's spin would otherwise change. In tests that scaling itself lowered a state by up to 0.14 eV (2% of an ionisation energy), and which states had it isn't recorded. The shift can also miss much of a degenerate level's lowering, which matters most in small radicals of heavy metals. Adiabatic values and thresholds are for 0 K, with the same unscaled zero-point energies. Vertical ones have none. An affinity is positive where the anion lies below the neutral.", "neutrals_whose_search_was_refined_in_PBE0-D3(BJ)_in_dft": ["OH"]}, "checks_against_measurements": ["On 24 measured vertical ionisation energies of transition metals' compounds (d⁰ and d¹⁰ halides and oxides, metallocenes and two carbonyls), ωB97M-V is off by a mean of 0.22 eV (2.3%), which passes the limit of 5% that was set beforehand, as do its trends. It had no case like this one, so this counts as unchecked.", "On 23 measured adiabatic ionisation energies of transition metals' compounds (small oxides, carbonyls, Cp compounds and three monofluorides), ωB97M-V is off by a mean of 0.22 eV (2.9%), which passes the limit of 5% that was set beforehand, as do its trends. It had no case like this one, so this counts as unchecked.", "On 36 measured adiabatic electron affinities of transition metals' compounds (mostly oxides and carbonyls, with only two halides), ωB97M-V is off by a mean of 0.20 eV (9.8%), which passes the limit of 12% that was set beforehand, as do its trends. It had no case like this one, so this counts as unchecked.", "On 14 measured vertical detachment energies (two thirds of them of metal halides' closed-shell anions), ωB97M-V is off by a mean of 0.13 eV (2.7%), but that is too few to judge. It gave no value for 1 more. Its mean signed error is -2.0%, and its largest is 0.22 eV. Its differences between related molecules are 17% off, and 5 of the 5 that are clearly not zero have the right sign. The other methods' mean errors are PBE0-D3(BJ) 11.1% on 14, r²SCAN-D4 15.0% on 14, B2GP-PLYP-D3(BJ) 5.4% on 14, CCSD(T) 1.2% on 14.", "On 16 measured thresholds of dissociative ionisation (of halomethanes, three hydrides and three carbonyls), ωB97M-V is off by a mean of 0.25 eV (2.1%), which passes the limit of 3% that was set beforehand, as do its trends. It had no case like this one, so this counts as unchecked.", "Vertical affinities and the other thresholds have no check of their own."], "check_of_the_search": "120 of these molecules, of up to 25 atoms, were drawn at random and calculated again from other starts, with twice the search. Of 63 main-group ones, 59 kept their ionisation energies and adiabatic affinity within 0.05 eV (about 0.5% of an ionisation energy), and in 1 a value changed by over 0.2 eV or only one search found the ion. Of 57 with a transition metal, 54 kept their ionisation energies and adiabatic affinity within 0.05 eV (about 0.5% of an ionisation energy), and in none a value changed by over 0.2 eV or only one search found the ion.", "check_in_a_second_code": "Psi4 1.11 repeated ωB97M-V's single points for 56 small molecules drawn at random, from its own first guess and with no search for the electronic state. Of 99 adiabatic ionisation energies and affinities, 88 agree within 0.02 eV (about 0.2% of an ionisation energy, or 1% of an affinity), and 9 differ by over 0.1 eV. In 8 of those Psi4's total energies are the higher, as they would be if it stopped in a higher state. The median difference is 0.3 meV. ", "ionisation": {"vertical_ionisation_energy": {"eV": {"ωB97M-V": 7.59, "PBE0-D3(BJ)": 7.76, "r²SCAN-D4": 7.94, "B2GP-PLYP-D3(BJ)": 7.56, "CCSD(T)": 7.65}, "agreement": "They agree on its sign, and span 0.38 eV (5% of ωB97M-V's).", "of_which_eV": {"spin–orbit": 0.0}}, "adiabatic_ionisation_energy": {"eV": {"ωB97M-V": 7.49, "PBE0-D3(BJ)": 7.66, "r²SCAN-D4": 7.84, "B2GP-PLYP-D3(BJ)": 7.47, "CCSD(T)": 7.55}, "agreement": "They agree on its sign, and span 0.37 eV (5% of ωB97M-V's).", "of_which_eV": {"zero-point": 0.01, "spin–orbit": 0.0}}, "the_ion's_relaxation_from_the_neutral's_structure_in_ωB97M-V_eV": -0.11, "the_orbital_that_is_emptied_in_ωB97M-V": {"percent_on": {"Cr 4s": 60, "Cr 3d": 30, "beyond the free atoms' filled and partly filled shells": 6}, "rms_radius_Å": 1.6, "without_that_electron_it_is_a": "quintet"}}, "attachment": {"vertical_electron_affinity": {"eV": {"ωB97M-V": 0.72, "PBE0-D3(BJ)": 0.54, "r²SCAN-D4": 0.5, "B2GP-PLYP-D3(BJ)": 0.67, "CCSD(T)": 0.79}, "agreement": "They agree on its sign, and span 0.29 eV (40% of ωB97M-V's).", "of_which_eV": {"spin–orbit": 0.0}}, "adiabatic_electron_affinity": {"eV": {"ωB97M-V": 0.75, "PBE0-D3(BJ)": 0.57, "r²SCAN-D4": 0.52, "B2GP-PLYP-D3(BJ)": 0.7, "CCSD(T)": 0.81}, "agreement": "They agree on its sign, and span 0.29 eV (39% of ωB97M-V's).", "of_which_eV": {"zero-point": 0.01, "spin–orbit": 0.0}}, "anion's_vertical_detachment_energy": {"eV": {"ωB97M-V": 0.78, "PBE0-D3(BJ)": 0.6, "r²SCAN-D4": 0.55, "B2GP-PLYP-D3(BJ)": 0.73, "CCSD(T)": 0.85}, "agreement": "They agree on its sign, and span 0.30 eV (38% of ωB97M-V's).", "of_which_eV": {"spin–orbit": 0.0}}, "the_ion's_relaxation_from_the_neutral's_structure_in_ωB97M-V_eV": -0.03, "the_extra_electron's_orbital_in_the_relaxed_anion_in_ωB97M-V": {"percent_on": {"Cr 4s": 85, "beyond the free atoms' filled and partly filled shells": 11}, "rms_radius_Å": 2.7, "without_that_electron_it_is_a": "sextet"}}, "breaking": {"a_threshold_is": "The least energy that an electron has to bring, for two parts at rest in their lowest forms. An ion can appear later than that, since no barrier or rate of breaking is calculated, and attachment happens only at the molecule's resonances, which aren't calculated either. A negative threshold means that the step gives out energy. To break a bond into neutrals or an ion pair, an electron usually has to excite the molecule first, which can take several eV more than the energy given. Only the breaks that are listed were calculated, and another, such as one within a ligand or the loss of H2 or HX, may need less.", "breaks": [{"parts": [{"species": "Cr", "name": "chromium atom", "spins": {"Cr": "septet", "Cr⁺": "sextet", "Cr⁻": "sextet"}, "in_ωB97M-V_eV": {"adiabatic ionisation energy": 6.77, "adiabatic electron affinity": 0.56}}, {"species": "OH", "name": "hydroxyl radical", "spins": {"OH": "doublet", "OH⁺": "triplet", "OH⁻": "singlet"}, "in_ωB97M-V_eV": {"adiabatic ionisation energy": 12.98, "adiabatic electron affinity": 1.7}}], "thresholds": [{"bond dissociation energy at 0 K": "Cr(OH) → Cr + OH", "eV": {"ωB97M-V": 3.65, "PBE0-D3(BJ)": 3.47, "r²SCAN-D4": 3.61, "B2GP-PLYP-D3(BJ)": 3.54, "CCSD(T)": 3.76}, "agreement": "They agree on its sign, and span 0.29 eV (8% of ωB97M-V's).", "of_which_eV": {"zero-point": -0.09, "spin–orbit": 0.0}}, {"dissociative ionisation": "e⁻ + Cr(OH) → Cr⁺ + OH + 2 e⁻", "eV": {"ωB97M-V": 10.41, "PBE0-D3(BJ)": 10.53, "r²SCAN-D4": 10.98, "B2GP-PLYP-D3(BJ)": 10.31, "CCSD(T)": 10.54}, "agreement": "They agree on its sign, and span 0.67 eV (6% of ωB97M-V's).", "of_which_eV": {"zero-point": -0.09, "spin–orbit": 0.0}, "dissociation_energy_of_Cr(OH)⁺_into_these_in_ωB97M-V_eV": 2.92}, {"dissociative ionisation": "e⁻ + Cr(OH) → Cr + OH⁺ + 2 e⁻", "eV": {"ωB97M-V": 16.62, "PBE0-D3(BJ)": 16.42, "r²SCAN-D4": 16.61, "B2GP-PLYP-D3(BJ)": 16.47, "CCSD(T)": 16.69}, "agreement": "They agree on its sign, and span 0.27 eV (2% of ωB97M-V's).", "of_which_eV": {"zero-point": -0.13, "spin–orbit": 0.0}, "dissociation_energy_of_Cr(OH)⁺_into_these_in_ωB97M-V_eV": 9.13}, {"dissociative attachment": "e⁻ + Cr(OH) → Cr⁻ + OH", "eV": {"ωB97M-V": 3.09, "PBE0-D3(BJ)": 3.15, "r²SCAN-D4": 3.29, "B2GP-PLYP-D3(BJ)": 3.08, "CCSD(T)": 3.13}, "agreement": "They agree on its sign, and span 0.21 eV (7% of ωB97M-V's).", "of_which_eV": {"zero-point": -0.09, "spin–orbit": 0.0}, "dissociation_energy_of_Cr(OH)⁻_into_these_in_ωB97M-V_eV": 3.84}, {"dissociative attachment": "e⁻ + Cr(OH) → Cr + OH⁻", "eV": {"ωB97M-V": 1.94, "PBE0-D3(BJ)": 1.89, "r²SCAN-D4": 2.0, "B2GP-PLYP-D3(BJ)": 1.81, "CCSD(T)": 1.98}, "agreement": "They agree on its sign, and span 0.19 eV (10% of ωB97M-V's).", "of_which_eV": {"zero-point": -0.08, "spin–orbit": 0.0}, "dissociation_energy_of_Cr(OH)⁻_into_these_in_ωB97M-V_eV": 2.7}, {"ion pair": "e⁻ + Cr(OH) → Cr⁺ + OH⁻ + e⁻", "eV": {"ωB97M-V": 8.71, "PBE0-D3(BJ)": 8.96, "r²SCAN-D4": 9.37, "B2GP-PLYP-D3(BJ)": 8.57, "CCSD(T)": 8.76}, "agreement": "They agree on its sign, and span 0.80 eV (9% of ωB97M-V's).", "of_which_eV": {"zero-point": -0.08, "spin–orbit": 0.0}}]}], "notes": ["In ωB97M-V the lowest dissociative ionisation here is e⁻ + Cr(OH) → Cr⁺ + OH + 2 e⁻, at 10.41 eV. It's the lowest in the other methods too.", "In ωB97M-V the lowest dissociative attachment here is e⁻ + Cr(OH) → Cr + OH⁻, at 1.94 eV. It's the lowest in the other methods too."]}, "structures": [{"species": "Cr(OH)", "spin": "sextet", "⟨S²⟩_in_ωB97M-V": 8.76, "spins_relaxed": ["doublet", "quartet", "sextet"], "starts_relaxed": {"by the learned potential": 22, "by DFT": 15}, "in_ωB97X-D3(BJ)": {"parts": [{"part": "Cr", "count": 1, "Hirshfeld_charge_e": 0.34, "Hirshfeld_spin": 4.92}, {"part": "OH", "count": 1, "distances_Å": {"Cr–O": 1.832}, "Hirshfeld_charge_e": -0.34, "Hirshfeld_spin": 0.07}], "zero_point_energy_eV": 0.319, "harmonic_wavenumbers_cm⁻¹": "587 649 3912", "atoms_Å": "Cr 0.000 0.000 0.000; O 0.685 -0.336 1.665; H 1.309 -1.046 1.831"}}, {"species": "Cr(OH)⁺", "spin": "quintet", "⟨S²⟩_in_ωB97M-V": 6.03, "spins_relaxed": ["singlet", "triplet", "quintet", "septet"], "starts_relaxed": {"by the learned potential": 26, "by DFT": 8}, "in_ωB97X-D3(BJ)": {"parts": [{"part": "Cr", "count": 1, "Hirshfeld_charge_e": 1.15, "Hirshfeld_spin": 3.92}, {"part": "OH", "count": 1, "distances_Å": {"Cr–O": 1.742}, "Hirshfeld_charge_e": -0.15, "Hirshfeld_spin": 0.08}], "zero_point_energy_eV": 0.328, "harmonic_wavenumbers_cm⁻¹": "614 812 3866", "atoms_Å": "Cr 0.000 0.000 0.000; O 0.676 -0.354 1.566; H 1.338 -0.959 1.919"}}, {"species": "Cr(OH)⁻", "spin": "quintet", "⟨S²⟩_in_ωB97M-V": 6.24, "spins_relaxed": ["singlet", "triplet", "quintet", "septet"], "electronic_energies_of_other_low_spins_over_this_one_eV": {"septet": {"ωB97M-V": 0.42, "PBE0-D3(BJ)": 0.18, "r²SCAN-D4": 0.08, "B2GP-PLYP-D3(BJ)": 0.27}}, "starts_relaxed": {"by the learned potential": 36, "by DFT": 12}, "in_ωB97X-D3(BJ)": {"parts": [{"part": "Cr", "count": 1, "Hirshfeld_charge_e": -0.56, "Hirshfeld_spin": 3.95}, {"part": "OH", "count": 1, "distances_Å": {"Cr–O": 1.887}, "Hirshfeld_charge_e": -0.44, "Hirshfeld_spin": 0.05}], "zero_point_energy_eV": 0.31, "harmonic_wavenumbers_cm⁻¹": "551 588 3859", "atoms_Å": "Cr 0.000 0.000 0.000; O 0.692 -0.312 1.728; H 1.274 -1.075 1.789"}}], "run_times": ["search over shapes, conformers and spins, with the learned potential OrbMol-v2 (3 atoms): 17 s on 4 vCPUs (AMD EPYC).", "ωB97X-D3(BJ) relaxations of a neutral species, with its vibrations, and its single points in four functionals and with spin–orbit coupling, and its ions at that structure, its Hartree–Fock orbitals and its dipole in small fields, in PySCF, 3 runs (1 to 3 atoms): 21 to 201 s each on 4 vCPUs (AMD EPYC).", "CCSD(T) in a quadruple-zeta basis, in PySCF, 3 runs (3 atoms): 44 to 158 s each on 8 vCPUs (AMD EPYC).", "search over the ions' shapes, conformers and spins, with the learned potential OrbMol-v2 (3 atoms): 15 s on 4 vCPUs (AMD EPYC).", "ωB97X-D3(BJ) relaxations of a cation, with its vibrations, and its single points in four functionals and with spin–orbit coupling, in PySCF, 3 runs (1 to 3 atoms): 16 to 116 s each on 4 vCPUs (AMD EPYC).", "ωB97X-D3(BJ) relaxations of an anion, with its vibrations, and its single points in four functionals and with spin–orbit coupling, in PySCF, 3 runs (1 to 3 atoms): 16 to 250 s each on 4 vCPUs (AMD EPYC).", "CCSD(T) in a quadruple-zeta basis, in PySCF, 6 runs (1 to 2 atoms): 8 to 25 s each on 4 vCPUs (AMD EPYC)."]}